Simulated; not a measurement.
{"formula": "AlTaO4", "space_group": "P2_1/c", "property": "spin–orbit splittings at the band edges", "method": {"name": "r²SCAN with spin–orbit coupling", "program": "dft", "known_error": "In our tests on 11 semiconductors with no atom heavier than tellurium, r²SCAN's split-off energies were typically 5% under the measured ones (in Carrier and Wei, arXiv:cond-mat/0403409), while its gaps are usually too narrow, and its spin splittings have had only one test against measurement (Sakano et al., arXiv:1205.3005)."}, "notes": ["The bands, and so the gap, were made self-consistent with spin–orbit coupling, with no atom moved.", "The crystal has an inversion, which with time reversal keeps every level twofold, so no band's spins are split.", "The remaining notes are on the crystal's structure and ground state.", "The gap in r²SCAN is typically 20 to 30% too narrow, by our tests."], "values": {"r²SCAN_gap_without_the_coupling_eV": 2.93, "r²SCAN_gap_with_the_coupling_eV": 2.88, "valence_top_at": "Γ", "conduction_bottom_at": "Γ", "valence_spin_splitting_meV": 0, "valence_spin_splitting_coefficient_α_eV_Å": 0, "conduction_spin_splitting_meV": 0, "conduction_spin_splitting_coefficient_α_eV_Å": 0}, "structure": {"cell": {"a": 5.416, "b": 4.599, "c": 5.479, "beta": 114.49}, "sites": [["Al", "2a", 0, 0, 0], ["Ta", "2d", 0.5, 0, 0.5], ["O", "4e", 0.1497, 0.2009, 0.3477], ["O", "4e", 0.3404, 0.6884, 0.6437]], "relaxed_in": "r²SCAN", "starting_structure": "a calculated one from the Alexandria database"}, "ground_state": {"method": "r²SCAN", "program": "dft", "energy_above_hull_meV_per_atom": 64, "magnetic_order": "none"}, "notes_on_the_results": {"notes": ["Without the coupling, neither edge is a threefold level that lies clear of the other bands, so no split-off energy is given.", "The remaining notes are on the crystal's structure and ground state.", "The crystal lies 64 meV per atom above another structure of this formula, a measured one (COD 9004254) in space group Pbcn."]}, "run_times": {"this_property": ["r²SCAN+SOC single point with band energies (12 atoms, 72 k-points, with a search for the band edges over many further k-points): 7 s on 16 vCPUs (AMD EPYC)."]}}